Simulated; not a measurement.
{"formula": "C4H4O2N2", "space_group": "P2_1/c", "property": "refractive index and optical absorption", "method": {"name": "r²SCAN+rVV10 by independent particles, moved to HSE06's gap, without excitons, local fields, phonons or spin–orbit coupling", "program": "dft", "known_error": "In our tests on three crystals of molecules or rare-gas atoms the refractive index was 6 to 9% too high, partly because their relaxed cells are denser than the measured ones."}, "notes": ["Local fields, which are strong in a molecule or a molecular ion, would lower the index most along its bonds, and can halve the birefringence, though they hardly changed a carbonate's.", "The onsets rest on HSE06's gap, which is too narrow in such crystals, and leave out excitons, which lower a real edge and so take back much of that error, or reverse it. In our two tests, that gap lay 0.3 and 0.4 eV above the measured edge of absorption.", "Coordinates of k are in the reciprocal axes of the conventional cell.", "The remaining notes are on the crystal's structure and ground state.", "In a crystal of molecules, the gap in r²SCAN+rVV10 was typically 35 to 45% narrower than by G₀W₀ in our tests."], "structure": {"cell": {"a": 3.682, "b": 11.056, "c": 5.42, "beta": 92.35}, "sites": [["C", "4e", 0.0829, 0.1153, 0.4394], ["C", "4e", 0.13, 0.5461, 0.2177], ["H", "4e", 0.1637, 0.2073, 0.3974], ["H", "4e", 0.2469, 0.579, 0.392], ["O", "4e", 0.4181, 0.1349, 0.8052], ["N", "4e", 0.2154, 0.0697, 0.6582]], "relaxed_in": "r²SCAN+rVV10", "starting_structure": "a measured one from the Crystallography Open Database"}, "values": {"refractive_index_at_long_wavelengths": 1.99, "electronic_permittivity": 3.95, "refractive_index_at_589_nm": 2.18, "refractive_index_at_589_nm_by_polarisation": {"at 39° from a": 1.56, "along b": 2.21, "at 41° from c": 2.64}, "birefringence_at_long_wavelengths": 0.789, "birefringence_at_589_nm": 1.079, "abbe_number": 4.7, "onset_of_direct_absorption_at_1_per_μm_eV": 2.87, "onset_above_band_gap_eV": 0.04, "onset_of_direct_absorption_at_10_per_μm_eV": 2.88, "direct_absorption_at_589_nm_per_μm": 0, "efficiency_of_an_ideal_solar_cell_0.5_μm_thick_by_direct_absorption_percent": 6.1}, "ground_state": {"method": "r²SCAN+rVV10", "program": "dft", "energy_above_hull_meV_per_atom": 534, "magnetic_order": "none"}, "notes_on_the_results": {"notes": ["Every transition is moved up by 0.74 eV, which makes the least direct gap 2.87 eV, as in HSE06. The band gap in HSE06 is 2.83 eV, and without phonons nothing is absorbed between the two.", "The transition across r²SCAN+rVV10's least direct gap, at the zone-boundary point k = (0.5, 0.5, −0.5), is allowed: its Kane energy 2|p|²/m is 1.03 eV, as a mean over polarisations. Several states lie at each end, and the Kane energy is summed over those at one end.", "Some polarisation reaches 1 per μm at 2.87 eV, and at 3.17 eV all of them do, a spread of 0.30 eV. The first polarisation lies at 41° from c and the last at 43° from c, 84° apart.", "Up to 10 eV, the mean ε₂, smoothed by 0.1 eV, has peaks of 5.3 at 3.2 eV, 5.2 at 4.2 eV, 3.3 at 5.8 eV and 1.0 at 7.1 eV.", "Sunlight (AM1.5G) offers 2.9 mA/cm² above the band gap of 2.83 eV, of which a film 500 nm thick on a mirror, with no reflection at its front, absorbs 2.6. With only the radiative loss of a perfect absorber with that gap, a film's efficiency would be 6.1%.", "The remaining notes are on the crystal's structure and ground state.", "Another structure of this formula, a measured one (COD 2233232) in space group Pna2_1, made of separate C₄H₄O₂N₂ molecules whose atoms are bonded differently, lies 386 meV per atom below the crystal."]}, "run_times": {"this_property": ["HSE06 single point with band energies (24 atoms, 36 k-points, bands at 4 k-points): 16 s on 16 vCPUs (AMD EPYC).", "r²SCAN+rVV10 single point with independent-particle optics (24 atoms, 80 k-points, 40-point k-mesh for the optics, 98 bands, k·p interpolation between the k-points): 16 s on 16 vCPUs (AMD EPYC).", "r²SCAN+rVV10 single point with independent-particle optics (24 atoms, 80 k-points, 1 k-point for the optics, 32 empty bands): 10 s on 16 vCPUs (AMD EPYC).", "Together these used 11 vCPU-minutes."]}}